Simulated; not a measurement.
{"formula": "LaMg6Zn6", "space_group": "Immm", "property": "electron–phonon coupling and superconductivity", "method": {"name": "Harmonic phonons and their coupling to the electrons by linear response in r²SCAN, without spin–orbit coupling, and then the isotropic Eliashberg equations, with an assumed μ* of 0.13, the conventional value (arXiv:cond-mat/9604124), which we take at the phonons' root mean square energy", "program": "dft", "known_error": "In our tests on 39 superconductors it gave 0.3 to 5.5 times the measured transition temperature, and typically 1.3 times, on 20 its λ was typically 1.5 times the value inferred from experiment, and a few metals that hardly superconduct, or don't, got transitions of up to 12 K."}, "notes": ["The mesh of phonons stands for a supercell 14 Å wide. The electrons' smearing of 0.4 eV, with which the phonons were calculated, can hide a weak charge-density wave. For the sums over the Fermi surface, the phonons and their coupling were interpolated onto a much denser mesh.", "With an eighth of the points on the mesh for the Fermi surface, λ comes out within 1%. The full mesh's density of states is within 3% of the converged one. The phonons' own mesh wasn't refined. At q = (0, 0.5, 0.5) and q = (0.5, 0, 0.5) in the reciprocal axes of the cell that is given, where a distortion would double the primitive cell, the phonons are merely interpolated, so an instability there could be missed.", "A transition temperature of zero means that none was found down to 0.1 K."], "values": {"electron_phonon_coupling_lambda": 0.25, "lambda_by_the_element_that_moves": {"La": 0.03, "Mg": 0.08, "Zn": 0.14}, "three_lowest_branches_share_of_lambda_percent": 14, "most_strongly_coupled_share_of_the_zone_that_gives_half_of_lambda_percent": 46, "superconducting_temperature_K": 0.0, "superconducting_temperature_at_other_mu_star_K": {"0.10": 0, "0.16": 0}, "superconducting_temperature_anisotropic_K": 0.0, "sommerfeld_coefficient_with_phonon_enhancement_mJ_per_K2_per_mol_of_formula_units": 9.9, "states_of_both_spins_at_fermi_level_per_eV_per_atom": 0.26, "plasma_energy_eV": 4.8, "root_mean_square_fermi_speed_1e6_m_per_s": 0.81, "coupling_weighted_logarithmic_mean_phonon_energy_meV": 15, "coupling_weighted_root_mean_square_phonon_energy_meV": 19, "lambda_times_mean_square_phonon_energy_meV2": 88, "phonon_energy_below_which_half_of_lambda_lies_meV": 13, "highest_phonon_energy_meV": 38}, "structure": {"cell": {"a": 5.383, "b": 9.468, "c": 9.595}, "sites": [["La", "2a", 0, 0, 0], ["Mg", "4g", 0, 0.3498, 0], ["Mg", "4h", 0, 0.2982, 0.5], ["Mg", "4i", 0, 0, 0.3469], ["Zn", "4j", 0.5, 0, 0.2223], ["Zn", "8k", 0.25, 0.25, 0.25]], "relaxed_in": "r²SCAN", "starting_structure": "a calculated one from the Alexandria database"}, "ground_state": {"method": "r²SCAN", "program": "dft", "energy_above_hull_meV_per_atom": 0, "magnetic_order": "none"}, "run_times": {"this_property": ["r²SCAN single point (13 atoms, 45 k-points): 11 s on 4 vCPUs (Intel Xeon).", "r²SCAN single point (13 atoms, 360 k-points): 14 s on 16 vCPUs (Intel Xeon).", "r²SCAN relaxation (13 atoms, 160 k-points, 4 steps): 15 s on 16 vCPUs (Intel Xeon).", "r²SCAN DFPT electron–phonon coupling with its ground state, Boltzmann resistivity and Eliashberg equations (13 atoms, 128 k-points, 16-point q-mesh, 3,456-point fine k- and q-mesh): 56 min on 60 vCPUs (Intel Xeon).", "Together these used 57 vCPU-hours."]}}